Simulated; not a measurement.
{"property": "XPS core-level shifts at a defect", "host": "monoclinic HfO₂", "formula": "HfO2", "space_group": "P2_1/c", "defect": "an interstitial Cu", "symbol": "Cu_i(-1)", "charge": -1, "series": ["Core-level shifts of Cu in monoclinic HfO₂", "Core-level shifts of the host's atoms around an interstitial guest in monoclinic HfO₂"], "method": "Every value is calculated by DFT, and not measured, in the plane-wave PAW program VASP 6.6.1. The cell has 144 sites, on a lattice from r²SCAN in our DFT code, with one mean-value k-point, a cutoff of 410 eV, a finer grid for the density than usual and the PAW files Cu, Hf_sv_GW and O. The start is the lowest state of this charge in an earlier search of many sites, shapes and spins, in r²SCAN and HSE06. Its relaxation is in the meta-GGA r²SCAN, as a closed shell. That state's bonds, charges and core levels are used to choose at most three atoms, within 5.5 Å of the defect. On that structure, r²SCAN, the screened hybrid HSE06 and the GGA PBEsol give each one's binding energy as the difference of two total energies (ΔSCF), without and with a whole core hole. Its electron leaves the cell, the valence electrons relax, and the atoms and the other core electrons are held. The hole has no spin, and there is no spin–orbit coupling. Such an energy holds a constant of the PAW file, so only its shift is given, from a reference in the same supercell. Our own code aligns each cell with the perfect one by its far atoms' core levels, and takes out the potential of a charged defect's images, as Kumagai and Oba's point charges (Phys. Rev. B 89, 195205) in the crystal's calculated static permittivity. Bader charges are from critic2, with the smooth valence density summed in the whole density's basins, so they can differ from all-electron ones. The warm-ups start from neutral atoms' density, which in a charged cell draws a harmless warning from VASP's mixer (BRMIX).", "definitions": "A positive shift is to a higher binding energy. It's that between two peaks of one sample, with one Fermi level, in the limit of few defects. A defect that moves the Fermi level also moves all the peaks together, which isn't counted. A charged defect's own potential is counted, with no screening by free carriers or by a nearby defect of the other sign. The initial-state part is from the Kohn–Sham core level in the ground state, and the screening part is the rest, which is negative where the electrons screen the hole better than at the reference. The final state is the one that an SCF with a closed shell reached, and there are no satellites, widths or intensities. Few atoms lie beside a dilute defect, so a shift doesn't show that its peak could be seen. A small v is a vacancy.", "lab_check": "This method missed its lab check, whose mark was a mean miss of 25%. On 36 shifts of a host's atom with one or two known bonds changed, r²SCAN's mean miss was 0.63 eV, or 56% of the measured shifts' mean size (59% in HSE06 and 52% in PBEsol). Of the 34 that were measured at 0.3 eV or more, it gave 33 the right sign and 1 almost no shift, but it gave the smaller shift of Si–H in silicon the wrong sign. All are lines of O, C, Si, Ge or As, so no metal's line was checked, and none was measured at a lone defect in a bulk crystal. They are of the same bond at a surface, at an interface or in a film, where its strain, screening and charge differ. Our shift was too large in 13 of the 14 where our defect was charged (mostly O–H), and too small in 15 of the 22 where it was neutral. On 6 shifts between two forms of a guest, mostly in heavily doped or implanted samples, r²SCAN's mean miss was 2.55 eV (89%), with every sign right. Most of that miss is from two shifts in SiO₂ between forms of opposite charge, which it made about 2.5 times too large.", "known_error": "In our tests in r²SCAN, a cell about twice as large moved 35 shifts at 16 charged defects by a mean 0.02 eV (1.5% of their mean size) and at most 0.08, and 12 shifts at 6 neutral ones by a mean 0.04 eV (6%) and at most 0.15, at a deep defect in silicon. A cutoff of 600 eV with harder PAW files for the light elements moved 20 shifts by a mean 0.01 eV (0.7%). Like atoms' core levels in the perfect cells differ by up to 0.04 eV, and mostly by under 0.01, so a shift of under 0.1 eV means little. Searching 61 defects again, with three times the random moves, found a lower state at 7 of their 183 stable charges (4%).", "notes": ["In our tests on a few gas molecules, this PAW file for Hf, with its frozen core, made Hf 4f shifts from the HfO₂ molecule's line about 0.3 eV (19%) larger than all-electron ΔSCF's in PySCF."], "lines": [{"line": "Cu 2p", "atom": "Cu1", "which": "the defect's own Cu", "neighbours_in_r²SCAN": "4 O at 1.95 to 2.38 Å and 5 Hf at 2.54 to 2.81 Å", "Bader_charge_in_r²SCAN_e": -0.03, "against": "the line of Cu_Hf(-3) in the same crystal", "shift_eV": {"r²SCAN": 2.43, "HSE06": 2.39, "PBEsol": 2.29}, "agreement_between_methods": "The three methods agree on the sign. They span 0.14 eV, or 6% of their mean size.", "parts_in_r²SCAN_eV": {"initial_state": 3.15, "screening": -0.72}, "alignment_and_images_included_in_r²SCAN_eV": 0.56, "reference_sites_in_r²SCAN": [{"neighbours": "4 O at 1.96 to 2.48 Å", "Bader_charge_e": 0.78}]}, {"line": "O 1s", "atom": "O2", "which": "the O whose bonds the defect changes most, or one of several such, which is on or near a site of its own, 2.0 Å from the nearest part of the defect", "neighbours_in_r²SCAN": "1 Cu at 1.95 Å and 3 Hf at 2.14 to 2.18 Å", "Bader_charge_in_r²SCAN_e": -1.3, "against": "the line of O on the same kind of site in the perfect crystal", "shift_eV": {"r²SCAN": 0.2, "HSE06": 0.2, "PBEsol": 0.21}, "shift_from_the_mean_line_of_all_its_sites_eV": {"r²SCAN": -0.04, "HSE06": -0.06, "PBEsol": -0.03}, "agreement_between_methods": "The three methods agree on the sign. They span 0.01 eV, or 5% of their mean size.", "parts_in_r²SCAN_eV": {"initial_state": 0.43, "screening": -0.23}, "alignment_and_images_included_in_r²SCAN_eV": -0.08, "reference_sites_in_r²SCAN": [{"share": 0.5, "neighbours": "4 Hf at 2.14 to 2.25 Å", "Bader_charge_e": -1.36, "shift_from_the_mean_eV": 0.24}, {"is_this_atom's": true, "share": 0.5, "neighbours": "3 Hf at 2.04 to 2.14 Å", "Bader_charge_e": -1.3, "shift_from_the_mean_eV": -0.24}]}, {"line": "Hf 4f", "atom": "Hf6", "which": "the Hf whose bonds the defect changes most, or one of several such, which is on or near a site of its own, 2.5 Å from the nearest part of the defect", "neighbours_in_r²SCAN": "7 O at 2.09 to 2.31 Å and 1 Cu at 2.54 Å", "Bader_charge_in_r²SCAN_e": 2.46, "against": "the line of Hf in the perfect crystal", "shift_eV": {"r²SCAN": -1.25, "HSE06": -1.38, "PBEsol": -1.08}, "agreement_between_methods": "The three methods agree on the sign. They span 0.30 eV, or 24% of their mean size.", "parts_in_r²SCAN_eV": {"initial_state": -0.7, "screening": -0.55}, "alignment_and_images_included_in_r²SCAN_eV": -0.08, "reference_sites_in_r²SCAN": [{"neighbours": "7 O at 2.04 to 2.25 Å", "Bader_charge_e": 2.66}]}], "structure_in_r²SCAN": {"shape": "One Cu lies between the sites, with 4 O at 1.95 to 2.38 Å and 5 Hf at 2.54 to 2.81 Å.", "largest_force_eV_per_Å": 0.02, "triplet_above_the_closed_shell_at_this_structure_and_k_point_eV": 1.48, "nearest_and_most_shifted_atoms": {"columns": "atom, x, y and z (Å from the defect's middle), Bader charge (e), and initial-state shift (eV; Cu 2p, Hf 4f and O 1s) from its own site in the perfect crystal, or for one of the defect's own atoms from its reference", "rows": ["Cu1 0.000 0.000 0.000 -0.03 +3.15", "O2 -1.186 1.548 0.077 -1.30 +0.43", "O3 -0.863 -1.335 1.246 -1.27 +0.04", "O4 1.183 1.160 1.709 -1.37 -0.04", "O5 1.812 1.200 -0.981 -1.35 -0.33", "Hf6 1.051 -0.414 -2.275 +2.46 -0.70", "Hf7 -2.446 -0.034 0.813 +2.59 -0.09", "Hf8 0.601 -2.503 0.196 +2.48 -0.55", "Hf9 0.629 2.667 0.276 +2.62 -0.10", "O10 -0.069 -2.108 -1.772 -1.29 -0.22", "O11 -0.697 0.681 -2.595 -1.31 -0.14", "Hf12 2.732 -0.014 0.662 +2.57 -0.44", "O13 2.392 -1.540 -0.768 -1.36 -0.50", "Hf14 0.126 -0.457 2.945 +2.65 -0.06", "O15 1.691 -1.520 1.936 -1.36 -0.14", "O16 -1.590 0.662 2.641 -1.30 -0.12", "O17 4.018 1.503 -0.002 -1.30 -0.44", "Hf18 3.309 2.184 -1.937 +2.63 -0.47", "Hf19 3.243 -3.025 -1.927 +2.65 -0.47"]}, "references": {"Cu_Hf(-3)": "One Cu lies 0.73 Å from a 7-fold site of Hf, with 4 O at 1.96 to 2.48 Å."}, "primitive_cell_Å": ["5.1136 0.0000 -0.0068", "0.0000 5.1816 0.0000", "-0.8647 0.0000 5.2237"], "supercell_matrix": [[-1, 2, -1], [1, 2, 1], [2, -1, -1]], "nearest_image_Å": 12.4}, "run_times": ["r²SCAN relaxation in VASP, with core levels and a triplet's single point, 2 runs (144 to 145 atoms): 1,435 to 3,014 s each on 16 vCPUs (AMD EPYC, Intel Xeon).", "r²SCAN relaxation of the perfect cell in VASP, with core levels (144 atoms): 401 s on 16 vCPUs (AMD EPYC).", "r²SCAN single point in VASP, and its Bader charges in critic2, 3 runs (144 to 145 atoms): 417 to 618 s each on 16 vCPUs (AMD EPYC).", "r²SCAN single points without a core hole and with each, in VASP, from a semilocal warm-up, 4 runs (144 to 145 atoms): 450 to 1,465 s each on 16 vCPUs (AMD EPYC).", "HSE06 single point without a core hole, in VASP, from a semilocal warm-up, 3 runs (144 to 145 atoms): 1,545 to 2,204 s each on 16 vCPUs (AMD EPYC).", "HSE06 single point with a core hole, in VASP, from a semilocal warm-up, 7 runs (144 to 145 atoms): 1,078 to 1,832 s each on 16 vCPUs (AMD EPYC, Intel Xeon).", "PBEsol single points without a core hole and with each, in VASP, from a semilocal warm-up, 4 runs (144 to 145 atoms): 258 to 933 s each on 16 vCPUs (AMD EPYC).", "PBEsol single point without a core hole, in VASP, from a semilocal warm-up (144 atoms): 178 s on 16 vCPUs (AMD EPYC)."]}